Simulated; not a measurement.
{"material": "amorphous Si₁O₀.₄₄N₁.₀₄ on Si₃Ge", "family": "amorphous insulators on silicon, germanium and other cubic channels", "design": {"channel": "Si3Ge", "host": "Si", "guest": null, "share": 0.1, "nitrogen": 0.7}, "what": "one periodic stack of amorphous Si₁O₀.₄₄N₁.₀₄ and Si₃Ge(001), with two interfaces", "formula": "Ge24N70O31Si124", "method": "A stack is periodic, with two abrupt interfaces on Si₃Ge(001), and has no native oxide, interlayer, hydrogen or fixed charge. The insulator has just enough extra anions to take the electrons of the faces' cut bonds. The channel is an unstrained, ordered cell of eight atoms, and not a random alloy. The insulator was melted and quenched between the faces by the learned potential PET-MAD, with every mass set to 25 u, under restraints that keep the channel whole, its back bonds free of anions, the anions apart and the film unpolarised. Then r²SCAN relaxed it for up to about eight steps at one k-point, with the channel's inner planes held, and lined up the two sides by the potentials at their atoms. The insulator's edges are medians over 5 cells of the glass alone, which PET-MAD quenched and r²SCAN relaxed. They are from PBE0 with 1/ε∞ of exact exchange, in one snapshot of PET-MAD's zero-point and 300 K vibrations. The channel's edges are HSE06's at r²SCAN's lattice, with the valence edge raised as spin–orbit coupling raises r²SCAN's. The code is our DFT code, but for the channel's lattice and spin–orbit shift and the glass's ε∞, which are VASP's.", "check_against_measurements": {"summary": "This method failed its check, against internal photoemission from one group on 12 channels and photoemission from seven groups on silicon. Between channels, a change in the insulator's conduction edge over the channel's valence edge was 0.68 eV off (root mean square), where 0.5 was allowed and predicting no change gives 0.70. A change of insulator was 0.69 eV off for electrons, against 0.64, and 0.87 for holes, against 0.92. Without silica, both were about twice as far off as predicting no change. Against internal photoemission, the conduction edges of insulators other than silica lay 0.5 eV too low on silicon, on average, and 0.5 eV too high on germanium. Barriers for holes were 0.7 eV too high on average, and Al₂O₃'s and HfO₂'s on silicon 0.9 to 2.3 eV too high. Nine of the alloy channels weren't compared, SiGe among them. The channel's gap, which the barrier for electrons subtracts, is unchecked, as are the density, the permittivity and the bonds.", "properties": {}}, "caveats": ["The potential feels no long-range field, and it sets where the ions near the interface end up, and so the interface's dipole. Melting eight pairs again in r²SCAN moved their mean barriers by up to 0.7 eV, and the standard errors leave that out.", "A stack has a gap if r²SCAN gives it over 0.3 eV at its one k-point. The others are averaged in, and the mean is unsound if they are the majority.", "By our own rule, a cell is partly crystallised if its cations' strongest Bragg peak is over half a perfect crystal's. Glassy ones have 0.15 to 0.4 of it, and some lie between.", "The hybrid's gaps of these glasses can miss those of real films by about 2 eV either way. Silica's is 9.9 eV against a measured 8.9 (Afanas'ev and Stesmans, 2000)."], "against_photoemission": "This very pair wasn't compared. In the check's Si₀.₅₇Hf₀.₄₃O₁.₂₆N₀.₄₉ on Si, the insulator's conduction edge over the channel's valence edge is 0.38 eV above one group's measured value, and the barrier for holes is 0.60 eV above one group's measured value. Nitrogen moves the valence edge, and this design may miss by another amount.", "this_stack": {"electron_barrier_ev": null, "hole_barrier_ev": null, "r2scan_gap_at_one_k_point_ev": 0.02}, "mean_of_all_stacks": {"electron_barrier_ev": null, "hole_barrier_ev": null, "percent_with_a_gap": 30.0}, "partly_crystallised": false, "strongest_bragg_peak_of_the_cations": 0.213, "mean_atom_of_the_channel_faces": {"bonds_to_insulator_anions": 1.875, "bonds_to_insulator_cations": 0.062, "bonds_along_the_face": 0.125, "share_with_under_four_bonds": 0.0}, "largest_force_left_ev_angstrom": 0.081, "quench_ps": 13.8, "structure_from_learned_potential": {"lattice_angstrom": [[10.99, 0.0, 0.0], [0.0, 10.99, 0.0], [0.0, 0.0, 31.901]], "sites_fractional": [["Si", 0.0338, 0.0369, 0.4367], ["Si", 0.2632, 0.2154, 0.4393], ["Si", 0.9942, 0.51, 0.4311], ["Si", 0.285, 0.8105, 0.4234], ["Si", 0.4519, 0.9491, 0.4217], ["Si", 0.8024, 0.29, 0.429], ["Si", 0.5106, 0.523, 0.4346], ["Si", 0.7171, 0.7331, 0.4293], ["Ge", 0.1399, 0.373, 0.3954], ["Si", 0.3779, 0.1225, 0.386], ["Ge", 0.1155, 0.8861, 0.3867], ["Si", 0.3727, 0.632, 0.3896], ["Ge", 0.6248, 0.3741, 0.3919], ["Si", 0.8976, 0.1382, 0.3881], ["Ge", 0.6223, 0.8743, 0.3841], ["Si", 0.8742, 0.6342, 0.3872], ["Si", 0.0149, 0.2595, 0.3449], ["Ge", 0.2493, 0.0038, 0.3426], ["Si", 0.9995, 0.7523, 0.3443], ["Ge", 0.2503, 0.5016, 0.3466], ["Si", 0.5035, 0.25, 0.3458], ["Ge", 0.7582, 0.0096, 0.3464], ["Si", 0.4974, 0.7459, 0.3429], ["Ge", 0.7497, 0.5016, 0.3453], ["Si", 0.1236, 0.1264, 0.3014], ["Si", 0.3764, 0.3736, 0.3014], ["Si", 0.1236, 0.6264, 0.3014], ["Si", 0.3764, 0.8736, 0.3014], ["Si", 0.6236, 0.1264, 0.3014], ["Si", 0.8764, 0.3736, 0.3014], ["Si", 0.6236, 0.6264, 0.3014], ["Si", 0.8764, 0.8736, 0.3014], ["Si", 0.9986, 0.0014, 0.2593], ["Si", 0.2514, 0.2486, 0.2593], ["Si", 0.9986, 0.5014, 0.2593], ["Si", 0.2514, 0.7486, 0.2593], ["Si", 0.4986, 0.0014, 0.2593], ["Si", 0.7514, 0.2486, 0.2593], ["Si", 0.4986, 0.5014, 0.2593], ["Si", 0.7514, 0.7486, 0.2593], ["Ge", 0.1236, 0.3736, 0.2163], ["Si", 0.3764, 0.1264, 0.2163], ["Ge", 0.1236, 0.8736, 0.2163], ["Si", 0.3764, 0.6264, 0.2163], ["Ge", 0.6236, 0.3736, 0.2163], ["Si", 0.8764, 0.1264, 0.2163], ["Ge", 0.6236, 0.8736, 0.2163], ["Si", 0.8764, 0.6264, 0.2163], ["Si", 0.9986, 0.2486, 0.1723], ["Ge", 0.2514, 0.0014, 0.1723], ["Si", 0.9986, 0.7486, 0.1723], ["Ge", 0.2514, 0.5014, 0.1723], ["Si", 0.4986, 0.2486, 0.1723], ["Ge", 0.7514, 0.0014, 0.1723], ["Si", 0.4986, 0.7486, 0.1723], ["Ge", 0.7514, 0.5014, 0.1723], ["Si", 0.1236, 0.1264, 0.1292], ["Si", 0.3764, 0.3736, 0.1292], ["Si", 0.1236, 0.6264, 0.1292], ["Si", 0.3764, 0.8736, 0.1292], ["Si", 0.6236, 0.1264, 0.1292], ["Si", 0.8764, 0.3736, 0.1292], ["Si", 0.6236, 0.6264, 0.1292], ["Si", 0.8764, 0.8736, 0.1292], ["Si", 0.9911, 0.0071, 0.085], ["Si", 0.2465, 0.2577, 0.0876], ["Si", 0.9994, 0.5024, 0.0858], ["Si", 0.2579, 0.7445, 0.0907], ["Si", 0.5081, 0.9955, 0.0869], ["Si", 0.7604, 0.2388, 0.0852], ["Si", 0.5036, 0.4958, 0.0855], ["Si", 0.7555, 0.7448, 0.0847], ["Ge", 0.1341, 0.3893, 0.0406], ["Si", 0.381, 0.1346, 0.0512], ["Ge", 0.1217, 0.8645, 0.0521], ["Si", 0.3853, 0.6358, 0.0461], ["Ge", 0.622, 0.3514, 0.0437], ["Si", 0.8856, 0.1329, 0.0323], ["Ge", 0.6394, 0.8734, 0.0395], ["Si", 0.8751, 0.6178, 0.0399], ["Si", 0.0135, 0.2859, 0.9906], ["Ge", 0.2675, 0.988, 0.0151], ["Si", 0.0293, 0.7305, 0.0056], ["Ge", 0.2672, 0.5336, 0.9949], ["Si", 0.5051, 0.2154, 0.9979], ["Ge", 0.7276, 0.0162, 0.9857], ["Si", 0.4779, 0.78, 0.0022], ["Ge", 0.7618, 0.4567, 0.9984], ["N", 0.294, 0.8296, 0.6859], ["N", 0.92, 0.3108, 0.6064], ["N", 0.2449, 0.8305, 0.4756], ["N", 0.9497, 0.9066, 0.62], ["Si", 0.7077, 0.8231, 0.7244], ["Si", 0.9914, 0.5949, 0.7841], ["Si", 0.971, 0.8545, 0.7394], ["N", 0.0632, 0.3369, 0.8467], ["Si", 0.7936, 0.0772, 0.8948], ["Si", 0.4302, 0.1741, 0.5209], ["O", 0.8207, 0.5851, 0.4999], ["Si", 0.9673, 0.9988, 0.6644], ["N", 0.996, 0.5947, 0.8389], ["O", 0.3085, 0.0833, 0.9539], ["O", 0.8562, 0.7932, 0.7159], ["Si", 0.1938, 0.564, 0.6354], ["N", 0.8117, 0.7847, 0.8418], ["N", 0.3227, 0.405, 0.7423], ["Si", 0.5018, 0.9912, 0.8586], ["N", 0.6882, 0.9568, 0.6003], ["N", 0.1385, 0.6507, 0.9771], ["N", 0.1494, 0.1233, 0.4505], ["Si", 0.192, 0.1684, 0.6583], ["Si", 0.5074, 0.41, 0.9347], ["Si", 0.309, 0.6813, 0.7024], ["Si", 0.8955, 0.1302, 0.7759], ["O", 0.6197, 0.1803, 0.6859], ["Si", 0.7201, 0.1945, 0.5119], ["O", 0.0298, 0.8547, 0.8418], ["N", 0.0758, 0.5171, 0.6118], ["Si", 0.1218, 0.7388, 0.4929], ["N", 0.6003, 0.8119, 0.6821], ["N", 0.9829, 0.7386, 0.9111], ["O", 0.2654, 0.2443, 0.8916], ["N", 0.3874, 0.9009, 0.9886], ["Si", 0.5637, 0.211, 0.6398], ["O", 0.6765, 0.4208, 0.7547], ["O", 0.401, 0.5593, 0.5594], ["O", 0.9559, 0.9707, 0.4742], ["N", 0.4681, 0.6566, 0.8758], ["Si", 0.2186, 0.5123, 0.7376], ["N", 0.7972, 0.1181, 0.5501], ["Si", 0.7006, 0.6096, 0.5991], ["N", 0.1458, 0.0688, 0.841], ["Si", 0.2658, 0.9561, 0.8157], ["O", 0.0619, 0.9631, 0.548], ["N", 0.8903, 0.402, 0.4539], ["N", 0.0888, 0.4789, 0.768], ["O", 0.6231, 0.6168, 0.4301], ["N", 0.784, 0.2108, 0.913], ["O", 0.8517, 0.5685, 0.7725], ["N", 0.0435, 0.7365, 0.7668], ["Si", 0.2141, 0.9548, 0.7119], ["N", 0.4355, 0.6022, 0.6854], ["O", 0.7115, 0.2901, 0.8278], ["Si", 0.8181, 0.8626, 0.5938], ["O", 0.2408, 0.2834, 0.8065], ["O", 0.3182, 0.4647, 0.6228], ["Si", 0.3609, 0.3222, 0.6037], ["Si", 0.4441, 0.0058, 0.9536], ["N", 0.4917, 0.0994, 0.6083], ["N", 0.734, 0.7499, 0.6167], ["N", 0.8914, 0.3678, 0.9708], ["N", 0.401, 0.3097, 0.5513], ["N", 0.1737, 0.6528, 0.5345], ["O", 0.0166, 0.9851, 0.91], ["Si", 0.1141, 0.5207, 0.5147], ["Si", 0.7396, 0.1158, 0.7057], ["N", 0.0543, 0.9295, 0.7018], ["N", 0.2662, 0.6952, 0.6134], ["Si", 0.959, 0.4597, 0.5899], ["O", 0.4642, 0.8408, 0.6171], ["N", 0.0648, 0.0931, 0.6323], ["N", 0.7924, 0.9586, 0.9319], ["N", 0.9159, 0.9726, 0.7723], ["Si", 0.3031, 0.6757, 0.5621], ["Si", 0.1156, 0.6493, 0.9238], ["N", 0.8754, 0.1279, 0.6751], ["N", 0.5335, 0.3955, 0.8797], ["N", 0.8587, 0.8146, 0.5436], ["Si", 0.8161, 0.9136, 0.809], ["O", 0.0941, 0.2819, 0.6696], ["Si", 0.0852, 0.9694, 0.5982], ["Si", 0.575, 0.2699, 0.8491], ["Si", 0.4037, 0.6539, 0.9241], ["Si", 0.6611, 0.2932, 0.7792], ["O", 0.4602, 0.9514, 0.4731], ["N", 0.4075, 0.7648, 0.5329], ["N", 0.3523, 0.0408, 0.5378], ["O", 0.499, 0.7277, 0.9549], ["N", 0.2441, 0.9452, 0.6068], ["O", 0.8234, 0.5285, 0.5923], ["N", 0.393, 0.5157, 0.949], ["Si", 0.6415, 0.0911, 0.5773], ["N", 0.279, 0.6576, 0.7534], ["N", 0.6648, 0.6554, 0.7292], ["N", 0.2572, 0.6805, 0.9028], ["Si", 0.4641, 0.4896, 0.649], ["Si", 0.4987, 0.6283, 0.528], ["Si", 0.6607, 0.7632, 0.8241], ["N", 0.468, 0.5127, 0.487], ["N", 0.6001, 0.5625, 0.6373], ["Si", 0.9769, 0.8819, 0.5155], ["Si", 0.368, 0.3815, 0.7907], ["N", 0.6791, 0.2243, 0.6061], ["O", 0.9602, 0.8488, 0.9821], ["N", 0.5059, 0.2993, 0.8], ["Si", 0.0002, 0.4629, 0.871], ["N", 0.6669, 0.4278, 0.9481], ["N", 0.0741, 0.597, 0.4675], ["Si", 0.7041, 0.5618, 0.768], ["N", 0.5806, 0.1379, 0.5258], ["Si", 0.5824, 0.6569, 0.685], ["O", 0.4641, 0.9592, 0.9074], ["Si", 0.3442, 0.0658, 0.5932], ["Si", 0.6108, 0.8497, 0.6305], ["Si", 0.1991, 0.7671, 0.7774], ["O", 0.1404, 0.2517, 0.9611], ["N", 0.6419, 0.6453, 0.5474], ["N", 0.2697, 0.2, 0.6119], ["N", 0.0031, 0.2279, 0.7711], ["N", 0.5688, 0.0878, 0.9732], ["Si", 0.9737, 0.2242, 0.6462], ["O", 0.5837, 0.1227, 0.8646], ["Si", 0.7594, 0.7133, 0.5163], ["Si", 0.3219, 0.6633, 0.8516], ["N", 0.3691, 0.5134, 0.8251], ["Si", 0.7986, 0.3549, 0.9254], ["N", 0.424, 0.2861, 0.9571], ["N", 0.3753, 0.2574, 0.4759], ["O", 0.5878, 0.8702, 0.8504], ["Si", 0.3206, 0.8304, 0.6332], ["N", 0.1969, 0.5774, 0.6875], ["O", 0.7273, 0.9733, 0.7095], ["N", 0.2622, 0.7867, 0.8259], ["Si", 0.1787, 0.2231, 0.851], ["N", 0.9907, 0.4502, 0.5355], ["N", 0.6277, 0.6062, 0.8156], ["N", 0.7248, 0.7979, 0.4749], ["N", 0.7662, 0.3398, 0.5304], ["N", 0.4743, 0.3362, 0.6412], ["Si", 0.3692, 0.394, 0.5068], ["N", 0.6953, 0.8511, 0.7797], ["N", 0.8599, 0.0382, 0.8459], ["O", 0.7425, 0.1929, 0.4617], ["Si", 0.0205, 0.9939, 0.8583], ["Si", 0.5132, 0.533, 0.8474], ["O", 0.226, 0.4297, 0.5045], ["N", 0.2612, 0.0858, 0.693], ["Si", 0.8588, 0.443, 0.5067], ["Si", 0.0842, 0.3375, 0.7917], ["O", 0.0834, 0.509, 0.9103], ["Si", 0.8018, 0.2557, 0.5773], ["Si", 0.9499, 0.7342, 0.8581], ["O", 0.863, 0.4375, 0.8886], ["N", 0.7524, 0.1784, 0.7559], ["Si", 0.3642, 0.9003, 0.5087], ["Si", 0.2797, 0.2274, 0.9419], ["N", 0.3937, 0.0226, 0.8259], ["Si", 0.9342, 0.878, 0.9333], ["N", 0.2196, 0.9189, 0.7646]]}, "structure_after_r2scan": {"lattice_angstrom": [[10.99, 0.0, 0.0], [0.0, 10.99, 0.0], [0.0, 0.0, 31.901]], "sites_fractional": [["Si", 0.0243, 0.0346, 0.4386], ["Si", 0.2545, 0.2127, 0.4412], ["Si", 0.9838, 0.5056, 0.433], ["Si", 0.2796, 0.8085, 0.4246], ["Si", 0.4454, 0.9467, 0.4236], ["Si", 0.7931, 0.2849, 0.4301], ["Si", 0.5032, 0.5209, 0.436], ["Si", 0.7079, 0.7297, 0.4314], ["Ge", 0.133, 0.3732, 0.395], ["Si", 0.3739, 0.1213, 0.387], ["Ge", 0.1086, 0.8844, 0.3876], ["Si", 0.3679, 0.6318, 0.3898], ["Ge", 0.6183, 0.3713, 0.3923], ["Si", 0.8914, 0.1357, 0.3885], ["Ge", 0.6182, 0.8762, 0.3854], ["Si", 0.8683, 0.6324, 0.3878], ["Si", 0.0109, 0.2557, 0.3454], ["Ge", 0.2466, 0.001, 0.3435], ["Si", 0.9958, 0.7488, 0.3446], ["Ge", 0.249, 0.5005, 0.3465], ["Si", 0.4998, 0.2472, 0.3459], ["Ge", 0.7561, 0.0076, 0.3465], ["Si", 0.4959, 0.7455, 0.3437], ["Ge", 0.746, 0.499, 0.3458], ["Si", 0.1236, 0.1264, 0.3014], ["Si", 0.3764, 0.3736, 0.3014], ["Si", 0.1236, 0.6264, 0.3014], ["Si", 0.3764, 0.8736, 0.3014], ["Si", 0.6236, 0.1264, 0.3014], ["Si", 0.8764, 0.3736, 0.3014], ["Si", 0.6236, 0.6264, 0.3014], ["Si", 0.8764, 0.8736, 0.3014], ["Si", 0.9986, 0.0014, 0.2593], ["Si", 0.2514, 0.2486, 0.2593], ["Si", 0.9986, 0.5014, 0.2593], ["Si", 0.2514, 0.7486, 0.2593], ["Si", 0.4986, 0.0014, 0.2593], ["Si", 0.7514, 0.2486, 0.2593], ["Si", 0.4986, 0.5014, 0.2593], ["Si", 0.7514, 0.7486, 0.2593], ["Ge", 0.1236, 0.3736, 0.2163], ["Si", 0.3764, 0.1264, 0.2163], ["Ge", 0.1236, 0.8736, 0.2163], ["Si", 0.3764, 0.6264, 0.2163], ["Ge", 0.6236, 0.3736, 0.2163], ["Si", 0.8764, 0.1264, 0.2163], ["Ge", 0.6236, 0.8736, 0.2163], ["Si", 0.8764, 0.6264, 0.2163], ["Si", 0.9986, 0.2486, 0.1723], ["Ge", 0.2514, 0.0014, 0.1723], ["Si", 0.9986, 0.7486, 0.1723], ["Ge", 0.2514, 0.5014, 0.1723], ["Si", 0.4986, 0.2486, 0.1723], ["Ge", 0.7514, 0.0014, 0.1723], ["Si", 0.4986, 0.7486, 0.1723], ["Ge", 0.7514, 0.5014, 0.1723], ["Si", 0.1236, 0.1264, 0.1292], ["Si", 0.3764, 0.3736, 0.1292], ["Si", 0.1236, 0.6264, 0.1292], ["Si", 0.3764, 0.8736, 0.1292], ["Si", 0.6236, 0.1264, 0.1292], ["Si", 0.8764, 0.3736, 0.1292], ["Si", 0.6236, 0.6264, 0.1292], ["Si", 0.8764, 0.8736, 0.1292], ["Si", 0.9909, 0.0055, 0.0854], ["Si", 0.2454, 0.2572, 0.0883], ["Si", 0.9993, 0.5015, 0.086], ["Si", 0.2576, 0.7449, 0.0911], ["Si", 0.5076, 0.9942, 0.0871], ["Si", 0.7589, 0.2389, 0.0852], ["Si", 0.5028, 0.4946, 0.0863], ["Si", 0.7551, 0.7441, 0.0851], ["Ge", 0.1306, 0.3842, 0.0411], ["Si", 0.3774, 0.1329, 0.0523], ["Ge", 0.118, 0.8611, 0.0526], ["Si", 0.3812, 0.6303, 0.0471], ["Ge", 0.6155, 0.3486, 0.0442], ["Si", 0.8828, 0.1286, 0.033], ["Ge", 0.6349, 0.868, 0.0397], ["Si", 0.871, 0.6139, 0.0404], ["Si", 0.0063, 0.2794, 0.9927], ["Ge", 0.2649, 0.9843, 0.0167], ["Si", 0.0267, 0.7239, 0.0071], ["Ge", 0.2613, 0.5279, 0.9966], ["Si", 0.4985, 0.2107, 0.9987], ["Ge", 0.7229, 0.0119, 0.9877], ["Si", 0.4719, 0.7728, 0.0032], ["Ge", 0.756, 0.4515, 0.9991], ["N", 0.2836, 0.8211, 0.6874], ["N", 0.9095, 0.3022, 0.6074], ["N", 0.2371, 0.8263, 0.4767], ["N", 0.9384, 0.8971, 0.6211], ["Si", 0.6957, 0.8158, 0.7266], ["Si", 0.979, 0.5848, 0.7855], ["Si", 0.9591, 0.8443, 0.7409], ["N", 0.0542, 0.3256, 0.8477], ["Si", 0.7917, 0.0626, 0.8985], ["Si", 0.4189, 0.1694, 0.5225], ["O", 0.8089, 0.5788, 0.5004], ["Si", 0.9558, 0.9881, 0.6655], ["N", 0.9848, 0.5829, 0.8405], ["O", 0.2997, 0.0755, 0.9577], ["O", 0.8431, 0.7846, 0.7177], ["Si", 0.1833, 0.5566, 0.636], ["N", 0.8008, 0.775, 0.8439], ["N", 0.3091, 0.3959, 0.7436], ["Si", 0.4909, 0.9831, 0.8602], ["N", 0.6773, 0.9491, 0.6015], ["N", 0.1324, 0.6412, 0.9784], ["N", 0.1398, 0.1217, 0.4519], ["Si", 0.1793, 0.1597, 0.6591], ["Si", 0.4994, 0.4013, 0.9355], ["Si", 0.2981, 0.6718, 0.7034], ["Si", 0.8874, 0.1207, 0.772], ["O", 0.6052, 0.1704, 0.687], ["Si", 0.708, 0.188, 0.5124], ["O", 0.0204, 0.842, 0.8441], ["N", 0.0651, 0.5109, 0.6121], ["Si", 0.1117, 0.7336, 0.493], ["N", 0.5937, 0.8018, 0.6826], ["N", 0.9721, 0.7255, 0.9131], ["O", 0.2542, 0.2309, 0.893], ["N", 0.3843, 0.8963, 0.9914], ["Si", 0.5528, 0.2029, 0.6405], ["O", 0.664, 0.4121, 0.7564], ["O", 0.3894, 0.5541, 0.5602], ["O", 0.9447, 0.9686, 0.4755], ["N", 0.4578, 0.6448, 0.8772], ["Si", 0.2031, 0.5041, 0.7382], ["N", 0.7846, 0.1107, 0.5506], ["Si", 0.6896, 0.6003, 0.6002], ["N", 0.1359, 0.0565, 0.8424], ["Si", 0.2541, 0.9445, 0.8171], ["O", 0.0522, 0.9533, 0.549], ["N", 0.8815, 0.3963, 0.4546], ["N", 0.0766, 0.4687, 0.7694], ["O", 0.6187, 0.6105, 0.4307], ["N", 0.7757, 0.1943, 0.9184], ["O", 0.8392, 0.5586, 0.7743], ["N", 0.0313, 0.7261, 0.7686], ["Si", 0.202, 0.944, 0.7131], ["N", 0.4256, 0.5923, 0.6874], ["O", 0.7001, 0.2788, 0.829], ["Si", 0.8072, 0.8552, 0.5943], ["O", 0.2324, 0.2744, 0.8079], ["O", 0.3072, 0.457, 0.6243], ["Si", 0.3505, 0.3144, 0.6051], ["Si", 0.4386, 0.0002, 0.9556], ["N", 0.4802, 0.0923, 0.6092], ["N", 0.7218, 0.742, 0.6171], ["N", 0.8835, 0.3607, 0.9729], ["N", 0.3904, 0.3049, 0.553], ["N", 0.1619, 0.6512, 0.5357], ["O", 0.0098, 0.9734, 0.9119], ["Si", 0.1033, 0.517, 0.5168], ["Si", 0.726, 0.1069, 0.706], ["N", 0.0425, 0.9195, 0.7033], ["N", 0.2562, 0.6873, 0.6148], ["Si", 0.9477, 0.451, 0.5908], ["O", 0.4533, 0.8317, 0.6192], ["N", 0.0532, 0.0835, 0.6334], ["N", 0.7861, 0.9455, 0.9356], ["N", 0.9064, 0.9634, 0.7745], ["Si", 0.2918, 0.671, 0.5632], ["Si", 0.106, 0.6373, 0.9249], ["N", 0.864, 0.1173, 0.6767], ["N", 0.5234, 0.3867, 0.8808], ["N", 0.8495, 0.806, 0.5446], ["Si", 0.8059, 0.9065, 0.8115], ["O", 0.0807, 0.2713, 0.6715], ["Si", 0.0737, 0.9596, 0.5991], ["Si", 0.5627, 0.2603, 0.8499], ["Si", 0.3943, 0.6441, 0.9251], ["Si", 0.6505, 0.2834, 0.7802], ["O", 0.4534, 0.9459, 0.4749], ["N", 0.3972, 0.761, 0.5348], ["N", 0.3403, 0.036, 0.5389], ["O", 0.4881, 0.7216, 0.9557], ["N", 0.2329, 0.9379, 0.6083], ["O", 0.8125, 0.52, 0.5941], ["N", 0.3873, 0.5083, 0.9519], ["Si", 0.6303, 0.0836, 0.5778], ["N", 0.2662, 0.6461, 0.7545], ["N", 0.6512, 0.6479, 0.7313], ["N", 0.2475, 0.667, 0.9039], ["Si", 0.4522, 0.4815, 0.6499], ["Si", 0.4874, 0.6243, 0.5291], ["Si", 0.6501, 0.7548, 0.826], ["N", 0.4585, 0.509, 0.4881], ["N", 0.5886, 0.5553, 0.6387], ["Si", 0.9657, 0.8754, 0.5158], ["Si", 0.3563, 0.3711, 0.7924], ["N", 0.67, 0.2149, 0.6077], ["O", 0.9613, 0.8419, 0.9834], ["N", 0.4945, 0.291, 0.8011], ["Si", 0.9905, 0.451, 0.8722], ["N", 0.6591, 0.4159, 0.9495], ["N", 0.0638, 0.5911, 0.4691], ["Si", 0.6921, 0.5527, 0.7697], ["N", 0.5689, 0.1329, 0.527], ["Si", 0.5723, 0.6473, 0.6861], ["O", 0.4533, 0.9534, 0.9095], ["Si", 0.3328, 0.0592, 0.5941], ["Si", 0.5996, 0.8418, 0.6309], ["Si", 0.1871, 0.756, 0.7787], ["O", 0.1304, 0.2418, 0.9629], ["N", 0.6309, 0.6382, 0.549], ["N", 0.2588, 0.1927, 0.6136], ["N", 0.9984, 0.2144, 0.7717], ["N", 0.5632, 0.0821, 0.9758], ["Si", 0.961, 0.2143, 0.6472], ["O", 0.5666, 0.1172, 0.8667], ["Si", 0.748, 0.7062, 0.5179], ["Si", 0.3119, 0.6511, 0.8525], ["N", 0.3591, 0.5034, 0.8261], ["Si", 0.7904, 0.3411, 0.9273], ["N", 0.4145, 0.2775, 0.9579], ["N", 0.3639, 0.2544, 0.4779], ["O", 0.5767, 0.8611, 0.853], ["Si", 0.3094, 0.8227, 0.6343], ["N", 0.1856, 0.5678, 0.6884], ["O", 0.7131, 0.9655, 0.7121], ["N", 0.2522, 0.7748, 0.827], ["Si", 0.1685, 0.2105, 0.8518], ["N", 0.9791, 0.4454, 0.5367], ["N", 0.6175, 0.5973, 0.8172], ["N", 0.709, 0.7921, 0.4773], ["N", 0.7565, 0.3326, 0.5312], ["N", 0.4636, 0.3283, 0.6427], ["Si", 0.3592, 0.3909, 0.5089], ["N", 0.6849, 0.8435, 0.782], ["N", 0.8516, 0.0228, 0.8503], ["O", 0.7288, 0.1893, 0.4621], ["Si", 0.0104, 0.9818, 0.8597], ["Si", 0.5041, 0.5227, 0.8482], ["O", 0.2161, 0.4265, 0.5077], ["N", 0.2465, 0.0783, 0.6952], ["Si", 0.8479, 0.4371, 0.5078], ["Si", 0.0735, 0.3268, 0.7926], ["O", 0.0724, 0.4966, 0.9121], ["Si", 0.7908, 0.248, 0.5779], ["Si", 0.9383, 0.7227, 0.8598], ["O", 0.8547, 0.4214, 0.8903], ["N", 0.7428, 0.1714, 0.7561], ["Si", 0.3547, 0.8964, 0.5101], ["Si", 0.2697, 0.2184, 0.9432], ["N", 0.3809, 0.0114, 0.828], ["Si", 0.9273, 0.866, 0.9349], ["N", 0.2088, 0.9078, 0.7659]]}, "definitions": "The barrier for holes is the channel's valence edge less the insulator's, and that for electrons is the insulator's conduction edge less the channel's. By our own rule, the glass's valence edge passes over one filled level for every 20 anions, which in oxides usually puts it 0.2 to 0.7 eV under the highest, and with nitrogen can put it further. Its conduction edge passes over up to as many empty levels that are spread over fewer than ten atoms.", "notes_on_the_results": {"why_null": "Most of this design's stacks have no gap, so charge can cross their interfaces and pin the line-up. The mean barriers are left null, as are those of each stack with no gap."}, "run_times": ["r²SCAN and HSE06 on the channel's crystal in our DFT code (8 atoms): 120 s on 16 vCPUs (Intel Xeon).", "melt, quench and vibrations of the glass with PET-MAD, 6 runs (129 atoms): 2,822 to 3,154 s each on 4 vCPUs (AMD EPYC).", "r²SCAN relaxation of the glass in our DFT code, 5 runs (129 atoms): 83 to 142 s each on 16 vCPUs (AMD EPYC, Intel Xeon).", "levels of the glass in our DFT code, once with HSE06 and twice with dielectric-dependent PBE0, 5 runs (129 atoms): 141 to 441 s each on 16 vCPUs (AMD EPYC, Intel Xeon).", "r²SCAN relaxation of the glass in our DFT code, with no result: 363 s on 16 vCPUs (Intel Xeon).", "melt and quench of the insulator on the channel with PET-MAD, 10 runs (249 atoms): 1,221 to 1,538 s each on 16 vCPUs (AMD EPYC).", "r²SCAN relaxation of the stack in our DFT code, 10 runs (249 atoms): 135 to 434 s each on 16 vCPUs (AMD EPYC, Intel Xeon)."]}